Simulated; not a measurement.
{"material": "amorphous As₁₀Se₆₂Te₂₈", "family": "infrared chalcogenide glasses", "design": {"base": "Se", "second": "Te", "second_percent": 28, "third": "As", "third_percent": 10, "fourth": null, "fourth_percent": 0}, "nominal_atomic_percent": {"As": 10.0, "Se": 62.0, "Te": 28.0}, "method": "One cell of this glass. A learned potential (a NEP) made a melt of about 100 atoms at 1400 K. The DFT code then cooled it on r²SCAN+rVV10's own forces, from 1200 to 300 K at 14 K/ps under 0.3 GPa, at Γ, with large-core PAW datasets, a cutoff of 300 eV, a smearing of 0.15 eV, steps of 10 fs and a loose convergence of the electrons. It then relaxed the atoms and the volume at 0 K, with its usual datasets. One cell's values scatter about the glass's. The load was chosen to bring six trial glasses near their measured densities when a learned potential cooled them. So fast a quench leaves more disorder than a real glass has, and the composition may really crystallise or unmix. The DFT code calculated the cells in r²SCAN+rVV10 at Γ, without spin. A cell counts as relaxed if no force is over 0.15 eV/Å. A learned potential proposes how the ions follow a strain or a field, and directions in which it slides are pinned. That can leave one cell's modulus a fifth too high. The moduli are Voigt's averages, an upper bound. Neighbours are counted within 0.4 Å of the sum of their covalent radii but not across four-membered rings, and their means are over the atoms. The mean bond length averages each kind of bond's median. The formation energy is from the elements' crystals, in the same build and at the same cutoff but on their own k-meshes, with no correction. The electrons' responses are plain r²SCAN's. ε∞ and the Born charges are by perturbation theory, on a shifted 2×2×2 mesh. The spectrum is the DFT code's, of independent electrons on a 2×2×2 mesh, with the empty bands raised by HSE06's shift. Tauc's line is fitted where α is 100,000 to 400,000 per cm. The index is at 1550 nm, from that spectrum alone. The index leaves out the defects' absorption, below the Tauc gap or under 0.25 eV in r²SCAN. From that cut up to the foot of the range of Tauc's fit, or to 0.2 eV above the cut if that is higher, ε₂ is capped by a curve of Tauc's form, (1 − cut/E)², which is scaled to meet the spectrum there, so that ε₂ falls to zero with no step. That shape is a choice. The cut, and the share of ε₂ that the cap keeps, are the whole glass's. A nearly gapless cell's index can be a fifth from the others'.", "check_against_measurements": "None of these values has been checked against measurements.", "atoms_in_the_cell": {"As": 10, "Se": 62, "Te": 28}, "density_g_per_cm3": 4.657, "youngs_modulus_gpa": null, "mean_coordination": 2.12, "mean_bond_length_angstrom": 2.494, "formation_energy_ev_per_atom": 0.061, "static_dielectric_constant": 11.866, "refractive_index": 3.001, "tauc_gap_ev": null, "bulk_modulus_gpa": null, "shear_modulus_gpa": null, "electronic_dielectric_constant": 8.97, "hse06_gap_between_levels_at_gamma_ev": 1.569, "failures": [], "structure_relaxed_by_dft": {"cubic_cell_side_angstrom": 14.868, "positions_angstrom": {"As": [[12.268, 13.453, 1.509], [3.172, 10.248, 13.457], [1.846, 3.108, 8.674], [6.39, 6.655, 8.26], [9.238, 8.431, 0.638], [4.569, 6.029, 5.124], [10.561, 10.093, 11.592], [11.491, 7.212, 5.487], [8.487, 4.825, 6.114], [11.05, 5.029, 11.139]], "Se": [[2.785, 0.956, 9.302], [8.255, 10.812, 11.457], [6.642, 7.692, 13.104], [8.35, 11.463, 13.784], [12.219, 7.127, 11.185], [4.169, 12.552, 2.499], [13.809, 12.549, 4.747], [11.522, 11.777, 10.106], [0.834, 5.99, 5.112], [4.679, 4.086, 6.577], [12.654, 14.252, 7.271], [8.831, 7.002, 13.578], [5.336, 11.401, 13.644], [7.647, 2.128, 3.183], [7.834, 6.352, 3.075], [3.07, 4.582, 2.292], [3.128, 2.753, 12.251], [0.219, 9.981, 6.241], [7.02, 8.571, 9.562], [3.685, 4.659, 8.631], [8.36, 2.489, 14.242], [7.925, 12.404, 1.816], [14.372, 6.845, 14.609], [6.485, 4.745, 11.387], [0.503, 8.012, 12.822], [8.647, 12.164, 8.345], [14.189, 1.191, 14.179], [0.802, 11.481, 1.705], [6.144, 7.633, 6.06], [1.149, 5.947, 2.779], [7.671, 0.29, 14.667], [9.963, 6.688, 2.166], [1.31, 3.632, 10.955], [11.361, 2.601, 1.839], [3.625, 0.113, 7.261], [8.731, 5.953, 8.213], [2.204, 2.858, 1.047], [5.568, 12.63, 11.682], [0.432, 12.666, 9.202], [12.88, 6.913, 7.45], [1.287, 2.257, 4.762], [12.178, 10.014, 1.886], [10.639, 12.263, 13.741], [13.835, 4.694, 13.794], [10.758, 8.411, 9.835], [1.05, 9.186, 2.036], [8.478, 2.643, 7.114], [6.265, 2.932, 10.014], [6.308, 12.305, 7.984], [9.35, 2.161, 12.076], [11.48, 8.892, 14.794], [11.517, 4.456, 13.453], [9.633, 12.783, 6.32], [12.864, 4.001, 9.911], [5.488, 7.278, 0.328], [2.3, 11.587, 11.71], [13.877, 3.079, 4.732], [14.79, 14.676, 8.018], [4.575, 14.758, 12.173], [11.19, 0.511, 8.97], [7.665, 1.138, 10.894], [10.821, 4.897, 5.416]], "Te": [[13.839, 11.995, 13.595], [4.481, 4.642, 13.144], [1.513, 12.495, 3.944], [2.675, 7.559, 5.943], [1.711, 0.862, 2.747], [6.517, 5.14, 1.267], [1.306, 13.535, 12.945], [12.945, 14.719, 3.693], [5.152, 0.321, 14.593], [7.547, 10.336, 3.387], [4.62, 9.45, 9.534], [11.887, 0.762, 14.835], [5.192, 1.287, 3.549], [9.988, 13.596, 2.821], [4.99, 10.119, 2.09], [10.75, 13.75, 11.577], [13.695, 8.514, 3.243], [9.458, 8.615, 6.414], [9.195, 1.386, 5.018], [6.152, 0.004, 7.523], [13.93, 9.978, 11.798], [1.894, 11.212, 7.77], [13.206, 9.371, 7.919], [10.289, 10.762, 4.772], [12.705, 1.574, 10.691], [13.513, 3.818, 2.312], [3.537, 8.259, 11.725], [5.416, 13.631, 4.562]]}}, "notes_on_the_results": {"why_null": "Values of tauc_gap_ev that aren't known to be sound are left out. Values of youngs_modulus_gpa, bulk_modulus_gpa and shear_modulus_gpa that aren't known to be sound are left out."}, "run_times": ["melt and quench on a learned NEP in LAMMPS, and an anneal on PET-MAD-S 1.6, of which only 4 hot melts are used here, 6 runs (100 atoms): 1,015 to 2,062 s each on 4 vCPUs (AMD EPYC).", "r²SCAN+rVV10 dynamics in the DFT code, for one of a quench's four stages, 16 runs (100 atoms): 180 to 327 s each on one H100.", "r²SCAN+rVV10 relaxation, 4 runs (100 atoms): 130 to 228 s each on 8 vCPUs (AMD EPYC).", "r²SCAN optical spectrum and HSE06 levels in the DFT code, 4 runs (100 atoms): 133 to 194 s each on 16 vCPUs (AMD EPYC).", "r²SCAN+rVV10 elastic constants in the DFT code, with the ions' moves proposed by the learned potential PET-MAD-S 1.6, 4 runs (100 atoms): 222 to 827 s each on 16 vCPUs (AMD EPYC, Intel Xeon).", "r²SCAN response to a field in the DFT code, 4 runs (100 atoms): 21 to 32 s each on one H100.", "r²SCAN+rVV10 force constants in the DFT code, along moves proposed by the learned potential PET-MAD-S 1.6, 4 runs (100 atoms): 188 to 294 s each on 16 vCPUs (AMD EPYC, Intel Xeon)."]}